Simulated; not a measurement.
{"formula": "Cs2AgICl4", "space_group": "Imma", "property": "Bader charges", "method": {"name": "r²SCAN+rVV10, with Bader's analysis of the density", "program": "our DFT code", "known_error": "In our tests on over 100 crystals, our DFT code's and VASP's mean charges of an element differed by 0.01 e in the median, and by about 0.3 e at most, in perchlorates, where our DFT code's match a calculation with all the electrons."}, "notes": ["Sites are numbered by element in the order of the structure's list, and are given only where an element's atoms differ by 0.05 e or more.", "A Bader charge is not an oxidation state: in a salt it's usually smaller, and in an alloy it also counts how the atoms share the space.", "Our own script averages the atoms' charges, and gives any maximum of the density on a bond between two like atoms of a non-metal or metalloid to those atoms.", "The values leave out spin–orbit coupling.", "The remaining notes are on the crystal's structure and ground state.", "The gap of a halide in r²SCAN+rVV10 is typically 25 to 35% too narrow, by our tests.", "With spin–orbit coupling a gap in r²SCAN+rVV10 is usually too narrow, so it needn't be nearer the real one than the gap without."], "values": {"mean_charges_e": {"Cs": 0.87, "Ag": 0.53, "I": 0.35, "Cl": -0.66}, "charges_of_unlike_sites_e": {"Cl1": -0.7, "Cl2": -0.61}, "mean_basin_volumes_Å3": {"Cs": 39.5, "Ag": 29.0, "I": 44.3, "Cl": 35.0}}, "structure": {"cell": {"a": 8.863, "b": 11.417, "c": 11.641}, "sites": [["Cs", "4a", 0, 0, 0], ["Cs", "4c", 0.25, 0.25, 0.25], ["Ag", "4b", 0, 0, 0.5], ["I", "4d", 0.25, 0.25, 0.75], ["Cl", "8h", 0, 0.0373, 0.3004], ["Cl", "8i", 0.2417, 0.25, 0.9701]], "relaxed_in": "r²SCAN+rVV10", "starting_structure": "a calculated one from the Alexandria database"}, "ground_state": {"method": "r²SCAN+rVV10", "program": "our DFT code", "energy_above_hull_meV_per_atom": 155, "magnetic_order": "none"}, "notes_on_the_results": {"notes": ["The remaining notes are on the crystal's structure and ground state.", "The crystal's relaxation began in space group C2/c with 16 atoms in the primitive cell, and ended within 0.03 Å of the higher symmetry of space group Imma."]}, "run_times": {"this_property": ["Our DFT code, r²SCAN+rVV10 single point with Bader charges (16 atoms, 75 k-points): 30 s on 16 vCPUs (Intel Xeon)."]}}